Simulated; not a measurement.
{"formula": "MoCrFe", "space_group": "R-3m", "property": "orbital make-up of the electronic states", "method": {"name": "r²SCAN, with Löwdin's projections of the states", "program": "our DFT code", "known_error": "In our tests on 61 crystals, our DFT code and VASP agreed within 0.05 eV on a centre and 1 point on a share nine times in ten, but another choice of orbitals often changes a share by 10 to 60% of itself, and typically moves a centre by 0.1 eV, or by 0.3 for an early metal's d and 0.7 for a metal's p."}, "notes": ["Our DFT code projects the states on free atoms' orbitals, made orthogonal by Löwdin's method, and our own script averages over energy, so counts and shares are approximate.", "A shell's centre is the mean energy of the middle 80% of its filled states, over all its element's atoms, and its marks are the means around their 10% and 90% points. Its count includes its share of the bonds, so a formally empty shell has one too.", "Energies are from the Fermi level, and states are counted down to −12 eV, or −17 for Mo 4d and Cr 3d. A shell may have gaps between its marks, so its centre is a mean and needn't be a level. Weight in a distant band can pull a mark far out, and the centre too.", "Densities of states are of both spins, and are converged to about 5%, except beside narrow peaks and in dips. Those at the Fermi level are averaged over about 0.1 eV, so beside a steep edge they take in its tail.", "The rest of the states lies in shells that aren't named, such as most elements' outer s, or in no orbital, as between the atoms. Most metals' empty p shells aren't projected on, so their neighbours' counts and shares take in part of that weight.", "The remaining notes are on the crystal's structure and ground state.", "r²SCAN puts the magnetic metals Cr, Fe and Co too low in energy beside many of their compounds, so one that has been made can seem unstable, most of all where that element is among its competing phases.", "r²SCAN can give a metal moments that are too large, or that the real one lacks, and can choose the wrong order."], "values": {"filled_shells": {"Mo 4d": {"electrons_per_atom": 5.3, "centre_eV": -2.49, "lower_mark_eV": -4.7, "upper_mark_eV": -0.5}, "Cr 3d": {"electrons_per_atom": 5.1, "centre_eV": -2.37, "lower_mark_eV": -4.3, "upper_mark_eV": -0.6}, "Fe 3d": {"electrons_per_atom": 6.7, "centre_eV": -2.83, "lower_mark_eV": -4.7, "upper_mark_eV": -0.8}}, "states_at_the_fermi_level_per_eV_per_atom": 1.16, "mean_states_per_eV_per_atom_in_ranges_from_the_fermi_level": {"−1.5 to 0 eV": 0.98, "−0.3 to 0 eV": 0.99, "0 to 0.3 eV": 1.2, "0 to 1.5 eV": 1.09}, "shares_at_the_fermi_level_percent": {"Mo 4d": 35, "Cr 3d": 30, "Fe 3d": 28, "the rest": 7}, "states_at_the_fermi_level_per_eV_per_atom_of_its_element": {"Mo 4d": 1.24, "Cr 3d": 1.05, "Fe 3d": 0.97}}, "structure": {"cell": {"a": 4.768, "c": 35.314}, "sites": [["Mo", "6c", 0, 0, 0.2366], ["Mo", "6c", 0, 0, 0.32], ["Mo", "6c", 0, 0, 0.4586], ["Cr", "3a", 0, 0, 0], ["Cr", "6c", 0, 0, 0.1101], ["Cr", "9d", 0.5, 0, 0.5], ["Fe", "18h", 0.163, 0.837, 0.611]], "relaxed_in": "r²SCAN", "starting_structure": "a calculated one from the Alexandria database"}, "ground_state": {"method": "r²SCAN", "program": "our DFT code", "energy_above_hull_meV_per_atom": 230, "magnetic_order": "ferrimagnetic"}, "notes_on_the_results": {"notes": ["Within 1.5 eV of the Fermi level the density of states, per eV and atom and averaged over about 0.1 eV, is highest (1.55) at the upper end of that range. Within 1.5 eV of the Fermi level it is lowest (0.63) at +0.75 eV."]}, "run_times": {"this_property": ["Our DFT code, r²SCAN single point with density of states (18 atoms, 9×9×9 k-mesh, 16×16×16 k-mesh for the density of states, spin-polarised): 7.9 min on 16 vCPUs (Intel Xeon)."]}}